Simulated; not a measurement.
{"formula": "Cu3Au3Ga", "space_group": "P6_3/m", "property": "Mössbauer parameters", "of": {"nucleus": "197Au"}, "method": {"name": "r²SCAN", "program": "dft", "known_error": "Those of linear gold(I) were 11 to 38% too small, and those of square-planar gold(III) up to 1.9 mm/s off, most of all where the measured one is near zero."}, "notes": ["Spin–orbit coupling is left out, which can move the gradients at and beside Au. In our tests it moved some heavy elements' by next to nothing, and Bi's in Bi₂Se₃ by over half.", "Where the asymmetry is near 1, the signs and Vzz's axis say little."], "structure": {"cell": {"a": 7.249, "c": 4.528}, "sites": [["Cu", "6h", 0.4871, 0.112, 0.25], ["Au", "6h", 0.0589, 0.7949, 0.25], ["Ga", "2c", "1/3", "2/3", 0.25]], "relaxed_in": "r²SCAN", "starting_structure": "a calculated one from the Alexandria database"}, "values": {"sites": {"Au": {"isomer_shift_mm_per_s": null, "quadrupole_splitting_mm_per_s": 0.46, "Vzz_1e21_V_per_m2": 3.92, "asymmetry": 0.85, "Vzz_axis": "at right angles to c (towards a neighbouring Ga)"}}}, "ground_state": {"method": "r²SCAN", "program": "dft", "energy_above_hull_meV_per_atom": 31, "magnetic_order": "none"}, "notes_on_the_results": {"notes": ["The parameters are for atoms at rest. Velocities are for the γ ray of 77.3 keV. The splitting has the sign of eQVzz, for the ground level's tabulated quadrupole moment Q of +547 mb (Stone, IAEA, INDC(NDS)-0833, 2021).", "At Au the isomer shift comes out as +1.29 mm/s.", "At Au, a coarser mesh of k-points changes the quadrupole splitting by 0.06 mm/s.", "By Löwdin's projections in the DFT code, Au's d orbitals hold 9.72 electrons, and dxy + dx²−y² − (dxz + dyz)/2 − dz² is +0.04, with z along the axis of Vzz. These counts move charge from anions to cations, so they compare only between sites with like neighbours, and to about 0.03 electron. A positive imbalance makes Vzz more positive, but uneven p orbitals, which aren't counted, often outweigh it.", "The isomer shift is against a source in Pt, from the density at the nucleus by a straight line that is fitted to the measured shifts of 12 sites. It misses those by nearly a fifth of their range, so the shift isn't given as a value."]}, "run_times": {"this_property": ["r²SCAN single point with electric field gradients (14 atoms, 1,050 k-points): 1.8 min on 4 vCPUs (Intel Xeon).", "r²SCAN single point with electric field gradients on a coarser k-mesh as a check (14 atoms, 539 k-points): 25 s on 4 vCPUs (Intel Xeon).", "r²SCAN single point (14 atoms, 539 k-points): 23 s on 16 vCPUs (Intel Xeon).", "Together these used 15 vCPU-minutes."]}}